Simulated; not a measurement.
{"formula": "Zr4TiTe8", "space_group": "R-3m", "property": "electric field gradients and quadrupole couplings", "method": {"name": "r²SCAN+rVV10", "program": "dft", "known_error": "In our tests on 74 crystals, none a known magnet or with a U, 83 quadrupole couplings lay typically 10% from the measured ones, but small ones can be far off, and in four salts with nearly degenerate d orbitals Fe's Mössbauer splittings were mostly 1.6 to 3 times too large."}, "notes": ["The gradients are for atoms at rest. Vzz is the tensor's principal value of largest size. A coupling is the size of eQVzz/h, for the isotope's tabulated quadrupole moment Q (Stone, IAEA, INDC(NDS)-0833, 2021). A site's number counts its element's sites in the structure's order.", "Spin–orbit coupling is left out, which can move the gradients at and beside Te. In our tests it moved some heavy elements' by next to nothing, and Bi's in Bi₂Se₃ by over half.", "The gradients are those of the magnetic state, whose order, uneven filling of the orbitals or slight distortion can give a site a gradient or an asymmetry that the structure's symmetry forbids. Where it makes a site's atoms differ, the largest is given. An NQR line leaves out the hyperfine field of that order, which would split it.", "The remaining notes are on the crystal's structure and ground state.", "r²SCAN+rVV10 can give a metal moments that are too large, or that the real one lacks, and can choose the wrong order."], "values": {"sites": {"Zr1": {"Vzz_1e21_V_per_m2": -3.74, "asymmetry": 0.0, "isotope": "91Zr", "quadrupole_coupling_size_MHz": 15.9, "highest_NQR_line_MHz": 4.77}, "Zr2": {"Vzz_1e21_V_per_m2": -3.96, "asymmetry": 0.36, "isotope": "91Zr", "quadrupole_coupling_size_MHz": 16.9, "highest_NQR_line_MHz": 4.94}, "Ti": {"Vzz_1e21_V_per_m2": 1.76, "asymmetry": 0.0, "Vzz_axis": "along c", "isotope": "49Ti", "quadrupole_coupling_size_MHz": 10.5, "highest_NQR_line_MHz": 2.26}, "Te1": {"Vzz_1e21_V_per_m2": -0.81, "asymmetry": 0.0}, "Te2": {"Vzz_1e21_V_per_m2": 2.3, "asymmetry": 0.35}}}, "structure": {"cell": {"a": 7.971, "c": 20.267}, "sites": [["Zr", "3a", 0, 0, 0], ["Zr", "9e", 0.5, 0, 0], ["Ti", "3b", 0, 0, 0.5], ["Te", "6c", 0, 0, 0.2467], ["Te", "18h", 0.1639, 0.8361, 0.0885]], "relaxed_in": "r²SCAN+rVV10", "starting_structure": "a calculated one from the Alexandria database"}, "ground_state": {"method": "r²SCAN+rVV10", "program": "dft", "energy_above_hull_meV_per_atom": 53, "magnetic_order": "antiferromagnetic"}, "notes_on_the_results": {"notes": ["At Zr1, Zr2, Te1 and Te2, a coarser mesh of k-points may change the gradient by up to a quarter, or by 0.04 × 10²¹ V/m² where it is small.", "The remaining notes are on the crystal's structure and ground state.", "The crystal lies 53 meV per atom above another structure of this formula, one built by analogy with a form of LiZr₄Te₈, in space group C2/m."]}, "run_times": {"this_property": ["r²SCAN+rVV10 single point with electric field gradients, 2 runs (26 atoms, spin-polarised): 98 s (81 k-points) and 3.4 min (196 k-points) on 16 vCPUs (Intel Xeon)."]}}